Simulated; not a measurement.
{"material": "amorphous Mg₀.₆Hf₀.₄O₁.₄ on Si₃Ge", "family": "amorphous insulators on silicon, germanium and other cubic channels", "design": {"channel": "Si3Ge", "host": "Mg", "guest": "Hf", "share": 0.4, "nitrogen": 0}, "what": "one periodic stack of amorphous Mg₀.₆Hf₀.₄O₁.₄ and Si₃Ge(001), with two interfaces", "formula": "Hf22Mg33Ge24O93Si64", "method": "A stack is periodic, with two abrupt interfaces on Si₃Ge(001), and has no native oxide, interlayer, hydrogen or fixed charge. The insulator has just enough extra anions to take the electrons of the faces' cut bonds. The channel is an unstrained, ordered cell of eight atoms, and not a random alloy. The insulator was melted and quenched between the faces by the learned potential PET-MAD, with every mass set to 25 u, under restraints that keep the channel whole, its back bonds free of anions, the anions apart and the film unpolarised. Then r²SCAN relaxed it for up to about eight steps at one k-point, with the channel's inner planes held, and lined up the two sides by the potentials at their atoms. The insulator's edges are medians over 6 cells of the glass alone, which PET-MAD quenched and r²SCAN relaxed. They are from PBE0 with 1/ε∞ of exact exchange, in one snapshot of PET-MAD's zero-point and 300 K vibrations. The channel's edges are HSE06's at r²SCAN's lattice, with the valence edge raised as spin–orbit coupling raises r²SCAN's. The code is our DFT code, but for the channel's lattice and spin–orbit shift and the glass's ε∞, which are VASP's.", "check_against_measurements": {"summary": "This method failed its check, against internal photoemission from one group on 12 channels and photoemission from seven groups on silicon. Between channels, a change in the insulator's conduction edge over the channel's valence edge was 0.68 eV off (root mean square), where 0.5 was allowed and predicting no change gives 0.70. A change of insulator was 0.69 eV off for electrons, against 0.64, and 0.87 for holes, against 0.92. Without silica, both were about twice as far off as predicting no change. Against internal photoemission, the conduction edges of insulators other than silica lay 0.5 eV too low on silicon, on average, and 0.5 eV too high on germanium. Barriers for holes were 0.7 eV too high on average, and Al₂O₃'s and HfO₂'s on silicon 0.9 to 2.3 eV too high. Nine of the alloy channels weren't compared, SiGe among them. The channel's gap, which the barrier for electrons subtracts, is unchecked, as are the density, the permittivity and the bonds.", "properties": {}}, "caveats": ["The potential feels no long-range field, and it sets where the ions near the interface end up, and so the interface's dipole. Melting eight pairs again in r²SCAN moved their mean barriers by up to 0.7 eV, and the standard errors leave that out.", "A stack has a gap if r²SCAN gives it over 0.3 eV at its one k-point. The others are averaged in, and the mean is unsound if they are the majority.", "By our own rule, a cell is partly crystallised if its cations' strongest Bragg peak is over half a perfect crystal's. Glassy ones have 0.15 to 0.4 of it, and some lie between.", "The hybrid's gaps of these glasses can miss those of real films by about 2 eV either way. Silica's is 9.9 eV against a measured 8.9 (Afanas'ev and Stesmans, 2000)."], "against_photoemission": "This very pair wasn't compared. In the check's MgO on Si, the insulator's conduction edge over the channel's valence edge is 0.80 eV below one group's measured value, and the barrier for holes is 0.31 eV above what follows from that group's gap of the insulator. This design may miss by another amount.", "this_stack": {"electron_barrier_ev": 1.943, "hole_barrier_ev": 3.358, "r2scan_gap_at_one_k_point_ev": 1.124}, "mean_of_all_stacks": {"electron_barrier_ev": 2.168, "hole_barrier_ev": 3.132, "percent_with_a_gap": 100.0}, "partly_crystallised": false, "strongest_bragg_peak_of_the_cations": 0.313, "mean_atom_of_the_channel_faces": {"bonds_to_insulator_anions": 2.0, "bonds_to_insulator_cations": 0.062, "bonds_along_the_face": 0.0, "share_with_under_four_bonds": 0.0}, "largest_force_left_ev_angstrom": 0.021, "quench_ps": 13.8, "structure_from_learned_potential": {"lattice_angstrom": [[10.99, 0.0, 0.0], [0.0, 10.99, 0.0], [0.0, 0.0, 31.305]], "sites_fractional": [["Si", 0.9646, 0.9764, 0.4392], ["Si", 0.2754, 0.2677, 0.4389], ["Si", 0.9872, 0.4668, 0.4425], ["Si", 0.2661, 0.7631, 0.4426], ["Si", 0.4732, 0.9715, 0.4372], ["Si", 0.7783, 0.2635, 0.4419], ["Si", 0.4849, 0.4708, 0.4452], ["Si", 0.7651, 0.7652, 0.4432], ["Ge", 0.1233, 0.3647, 0.3958], ["Si", 0.3781, 0.124, 0.3954], ["Ge", 0.12, 0.8688, 0.3994], ["Si", 0.3802, 0.6217, 0.4005], ["Ge", 0.6254, 0.3666, 0.3994], ["Si", 0.8721, 0.1222, 0.3946], ["Ge", 0.6245, 0.867, 0.3966], ["Si", 0.8779, 0.6195, 0.4013], ["Si", 0.9982, 0.2441, 0.3507], ["Ge", 0.245, 0.9993, 0.3525], ["Si", 0.9965, 0.7452, 0.3534], ["Ge", 0.2511, 0.5013, 0.3531], ["Si", 0.5019, 0.2479, 0.3517], ["Ge", 0.7454, 0.9994, 0.3507], ["Si", 0.4977, 0.7432, 0.3523], ["Ge", 0.7489, 0.5004, 0.3539], ["Si", 0.1236, 0.1264, 0.3072], ["Si", 0.3764, 0.3736, 0.3072], ["Si", 0.1236, 0.6264, 0.3072], ["Si", 0.3764, 0.8736, 0.3072], ["Si", 0.6236, 0.1264, 0.3072], ["Si", 0.8764, 0.3736, 0.3072], ["Si", 0.6236, 0.6264, 0.3072], ["Si", 0.8764, 0.8736, 0.3072], ["Si", 0.9986, 0.0014, 0.2643], ["Si", 0.2514, 0.2486, 0.2643], ["Si", 0.9986, 0.5014, 0.2643], ["Si", 0.2514, 0.7486, 0.2643], ["Si", 0.4986, 0.0014, 0.2643], ["Si", 0.7514, 0.2486, 0.2643], ["Si", 0.4986, 0.5014, 0.2643], ["Si", 0.7514, 0.7486, 0.2643], ["Ge", 0.1236, 0.3736, 0.2204], ["Si", 0.3764, 0.1264, 0.2204], ["Ge", 0.1236, 0.8736, 0.2204], ["Si", 0.3764, 0.6264, 0.2204], ["Ge", 0.6236, 0.3736, 0.2204], ["Si", 0.8764, 0.1264, 0.2204], ["Ge", 0.6236, 0.8736, 0.2204], ["Si", 0.8764, 0.6264, 0.2204], ["Si", 0.9986, 0.2486, 0.1755], ["Ge", 0.2514, 0.0014, 0.1755], ["Si", 0.9986, 0.7486, 0.1755], ["Ge", 0.2514, 0.5014, 0.1755], ["Si", 0.4986, 0.2486, 0.1755], ["Ge", 0.7514, 0.0014, 0.1755], ["Si", 0.4986, 0.7486, 0.1755], ["Ge", 0.7514, 0.5014, 0.1755], ["Si", 0.1236, 0.1264, 0.1317], ["Si", 0.3764, 0.3736, 0.1317], ["Si", 0.1236, 0.6264, 0.1317], ["Si", 0.3764, 0.8736, 0.1317], ["Si", 0.6236, 0.1264, 0.1317], ["Si", 0.8764, 0.3736, 0.1317], ["Si", 0.6236, 0.6264, 0.1317], ["Si", 0.8764, 0.8736, 0.1317], ["Si", 0.9997, 0.9985, 0.0876], ["Si", 0.2569, 0.2471, 0.0892], ["Si", 0.9959, 0.5021, 0.0893], ["Si", 0.2504, 0.7555, 0.0875], ["Si", 0.4974, 0.0003, 0.0878], ["Si", 0.753, 0.2489, 0.0881], ["Si", 0.5013, 0.4972, 0.0885], ["Si", 0.7549, 0.748, 0.0887], ["Ge", 0.1229, 0.3706, 0.0495], ["Si", 0.3807, 0.1299, 0.0423], ["Ge", 0.1233, 0.8787, 0.0397], ["Si", 0.3887, 0.637, 0.0475], ["Ge", 0.6248, 0.3688, 0.0427], ["Si", 0.879, 0.1256, 0.0444], ["Ge", 0.6233, 0.8679, 0.0461], ["Si", 0.879, 0.6274, 0.0432], ["Si", 0.0049, 0.2505, 0.0029], ["Ge", 0.223, 0.0447, 0.9955], ["Si", 0.0241, 0.7234, 0.9983], ["Ge", 0.2463, 0.5155, 0.0107], ["Si", 0.535, 0.2164, 0.9975], ["Ge", 0.7425, 0.0007, 0.0005], ["Si", 0.5147, 0.7421, 0.9982], ["Ge", 0.7246, 0.5265, 0.9991], ["O", 0.0352, 0.2921, 0.5419], ["O", 0.5076, 0.0336, 0.8792], ["O", 0.0591, 0.4968, 0.4865], ["O", 0.077, 0.4432, 0.7284], ["O", 0.5887, 0.5799, 0.8248], ["O", 0.6481, 0.5876, 0.5876], ["O", 0.5583, 0.5325, 0.6816], ["Mg", 0.4, 0.7822, 0.5941], ["O", 0.7432, 0.3603, 0.5562], ["O", 0.617, 0.7299, 0.7176], ["Mg", 0.9373, 0.8447, 0.7791], ["O", 0.9294, 0.3413, 0.9735], ["O", 0.722, 0.4812, 0.7638], ["O", 0.5902, 0.9286, 0.7957], ["Hf", 0.1042, 0.1291, 0.7827], ["Hf", 0.9694, 0.6466, 0.6053], ["Hf", 0.4801, 0.1617, 0.7433], ["O", 0.2357, 0.6217, 0.8733], ["Mg", 0.0267, 0.3871, 0.7848], ["Mg", 0.9143, 0.4335, 0.5412], ["Mg", 0.2657, 0.4412, 0.7518], ["O", 0.7739, 0.4585, 0.8645], ["O", 0.9739, 0.2385, 0.8951], ["O", 0.5502, 0.4857, 0.4923], ["Mg", 0.3984, 0.9333, 0.9202], ["Hf", 0.424, 0.9338, 0.8282], ["O", 0.2348, 0.2154, 0.4857], ["Mg", 0.6101, 0.9095, 0.5202], ["Mg", 0.637, 0.1612, 0.644], ["Hf", 0.7864, 0.5821, 0.817], ["O", 0.9599, 0.2296, 0.8056], ["O", 0.2969, 0.9014, 0.6236], ["O", 0.9625, 0.5406, 0.8086], ["O", 0.1055, 0.1621, 0.9788], ["O", 0.2568, 0.3023, 0.8932], ["O", 0.2918, 0.8894, 0.8723], ["O", 0.7663, 0.9575, 0.5448], ["O", 0.6135, 0.6418, 0.9802], ["Hf", 0.402, 0.3832, 0.9134], ["Mg", 0.3656, 0.0959, 0.5113], ["O", 0.702, 0.7429, 0.491], ["O", 0.8489, 0.9241, 0.7247], ["Mg", 0.7309, 0.5861, 0.7048], ["O", 0.7793, 0.7601, 0.7889], ["O", 0.3686, 0.3783, 0.4536], ["O", 0.5353, 0.784, 0.5548], ["O", 0.1296, 0.543, 0.5686], ["Mg", 0.576, 0.1739, 0.8413], ["O", 0.6285, 0.1108, 0.9786], ["O", 0.2928, 0.4682, 0.9589], ["Hf", 0.39, 0.2411, 0.5981], ["O", 0.1716, 0.1128, 0.8475], ["O", 0.7526, 0.4847, 0.9459], ["Mg", 0.9678, 0.4226, 0.6685], ["O", 0.017, 0.5149, 0.9027], ["O", 0.6192, 0.2543, 0.7829], ["Mg", 0.6519, 0.7582, 0.6056], ["O", 0.7304, 0.2028, 0.4863], ["O", 0.4783, 0.5437, 0.8991], ["O", 0.8303, 0.7841, 0.6035], ["O", 0.7716, 0.7045, 0.8764], ["O", 0.0682, 0.7709, 0.7382], ["O", 0.7965, 0.0928, 0.6409], ["Mg", 0.0769, 0.6083, 0.709], ["O", 0.2149, 0.9462, 0.7892], ["O", 0.222, 0.1506, 0.614], ["O", 0.4745, 0.3236, 0.8509], ["O", 0.3671, 0.8721, 0.4487], ["O", 0.8733, 0.8644, 0.4582], ["Mg", 0.6706, 0.0438, 0.9087], ["O", 0.5198, 0.8145, 0.6442], ["Mg", 0.0515, 0.2178, 0.5969], ["Hf", 0.5243, 0.4247, 0.799], ["Hf", 0.9367, 0.1004, 0.6837], ["O", 0.8755, 0.3724, 0.4578], ["O", 0.8957, 0.4741, 0.6078], ["Hf", 0.6749, 0.8821, 0.7418], ["O", 0.2167, 0.7166, 0.487], ["O", 0.0181, 0.2498, 0.6562], ["O", 0.4463, 0.8239, 0.9646], ["Hf", 0.7085, 0.4376, 0.6113], ["Mg", 0.1708, 0.5605, 0.9266], ["O", 0.3118, 0.3576, 0.6548], ["Mg", 0.1432, 0.1678, 0.9108], ["Mg", 0.8622, 0.9667, 0.6019], ["O", 0.782, 0.9521, 0.8649], ["O", 0.2913, 0.6231, 0.7214], ["O", 0.2995, 0.3813, 0.5703], ["O", 0.0978, 0.5564, 0.6492], ["Mg", 0.5951, 0.6288, 0.5275], ["O", 0.9852, 0.9965, 0.808], ["O", 0.7324, 0.1799, 0.8727], ["O", 0.3643, 0.6338, 0.6275], ["O", 0.2687, 0.0391, 0.9424], ["Mg", 0.3005, 0.2416, 0.8358], ["Mg", 0.8489, 0.0996, 0.5211], ["Hf", 0.8859, 0.8404, 0.9016], ["O", 0.487, 0.2824, 0.9551], ["O", 0.7759, 0.9439, 0.9486], ["Mg", 0.8382, 0.7911, 0.5346], ["Hf", 0.1456, 0.9564, 0.592], ["Hf", 0.4035, 0.6444, 0.8491], ["O", 0.5565, 0.3245, 0.6211], ["O", 0.511, 0.0161, 0.4851], ["Hf", 0.8953, 0.1195, 0.8548], ["O", 0.984, 0.0573, 0.4817], ["O", 0.004, 0.9933, 0.8953], ["Hf", 0.2463, 0.502, 0.6166], ["Hf", 0.7333, 0.315, 0.7322], ["O", 0.1335, 0.6246, 0.9861], ["O", 0.7814, 0.4158, 0.6792], ["O", 0.081, 0.7886, 0.579], ["O", 0.4897, 0.0886, 0.6224], ["Mg", 0.2012, 0.2069, 0.6762], ["Mg", 0.0655, 0.6116, 0.8525], ["Mg", 0.6068, 0.3066, 0.5197], ["O", 0.3648, 0.5083, 0.8039], ["O", 0.5088, 0.7945, 0.8637], ["O", 0.9942, 0.0624, 0.5706], ["O", 0.5979, 0.245, 0.6983], ["Mg", 0.4786, 0.3764, 0.6798], ["O", 0.2294, 0.0125, 0.5393], ["O", 0.364, 0.7648, 0.7992], ["O", 0.008, 0.9514, 0.649], ["O", 0.194, 0.2944, 0.7868], ["O", 0.5664, 0.0098, 0.7121], ["O", 0.0124, 0.7825, 0.8531], ["O", 0.4171, 0.114, 0.802], ["O", 0.4286, 0.3508, 0.7436], ["Hf", 0.2508, 0.7953, 0.7514], ["O", 0.3512, 0.1192, 0.7004], ["Hf", 0.4522, 0.6777, 0.6854], ["Mg", 0.104, 0.13, 0.5171], ["Hf", 0.1287, 0.931, 0.8514], ["Mg", 0.6743, 0.8246, 0.84], ["Mg", 0.9502, 0.8218, 0.6878], ["Mg", 0.0914, 0.655, 0.5218], ["Mg", 0.6577, 0.5752, 0.9013], ["Hf", 0.4204, 0.9743, 0.6645], ["O", 0.9023, 0.6523, 0.6786], ["O", 0.9676, 0.7678, 0.954], ["O", 0.0979, 0.1085, 0.7198], ["O", 0.9172, 0.6326, 0.541], ["O", 0.8527, 0.1914, 0.7298], ["O", 0.4659, 0.2129, 0.542], ["Hf", 0.8902, 0.3958, 0.9108], ["O", 0.3709, 0.8464, 0.7103], ["Mg", 0.1726, 0.3973, 0.5257]]}, "structure_after_r2scan": {"lattice_angstrom": [[10.99, 0.0, 0.0], [0.0, 10.99, 0.0], [0.0, 0.0, 31.305]], "sites_fractional": [["Si", 0.9647, 0.9813, 0.4372], ["Si", 0.2756, 0.2688, 0.4371], ["Si", 0.9861, 0.4699, 0.4408], ["Si", 0.265, 0.7646, 0.4412], ["Si", 0.4718, 0.9732, 0.4359], ["Si", 0.7775, 0.2651, 0.4401], ["Si", 0.4841, 0.473, 0.4431], ["Si", 0.7658, 0.7684, 0.4416], ["Ge", 0.123, 0.3667, 0.3952], ["Si", 0.3786, 0.1255, 0.3943], ["Ge", 0.1194, 0.8712, 0.3986], ["Si", 0.3797, 0.624, 0.3999], ["Ge", 0.625, 0.3681, 0.3983], ["Si", 0.872, 0.1249, 0.3932], ["Ge", 0.6234, 0.8689, 0.396], ["Si", 0.8779, 0.622, 0.4005], ["Si", 0.9991, 0.2455, 0.3499], ["Ge", 0.2458, 0.9996, 0.3518], ["Si", 0.9967, 0.7467, 0.3526], ["Ge", 0.2523, 0.5021, 0.3525], ["Si", 0.5022, 0.2485, 0.3508], ["Ge", 0.7459, 1.0, 0.3501], ["Si", 0.4975, 0.7438, 0.3517], ["Ge", 0.7504, 0.5015, 0.353], ["Si", 0.1236, 0.1264, 0.3072], ["Si", 0.3764, 0.3736, 0.3072], ["Si", 0.1236, 0.6264, 0.3072], ["Si", 0.3764, 0.8736, 0.3072], ["Si", 0.6236, 0.1264, 0.3072], ["Si", 0.8764, 0.3736, 0.3072], ["Si", 0.6236, 0.6264, 0.3072], ["Si", 0.8764, 0.8736, 0.3072], ["Si", 0.9986, 0.0014, 0.2643], ["Si", 0.2514, 0.2486, 0.2643], ["Si", 0.9986, 0.5014, 0.2643], ["Si", 0.2514, 0.7486, 0.2643], ["Si", 0.4986, 0.0014, 0.2643], ["Si", 0.7514, 0.2486, 0.2643], ["Si", 0.4986, 0.5014, 0.2643], ["Si", 0.7514, 0.7486, 0.2643], ["Ge", 0.1236, 0.3736, 0.2204], ["Si", 0.3764, 0.1264, 0.2204], ["Ge", 0.1236, 0.8736, 0.2204], ["Si", 0.3764, 0.6264, 0.2204], ["Ge", 0.6236, 0.3736, 0.2204], ["Si", 0.8764, 0.1264, 0.2204], ["Ge", 0.6236, 0.8736, 0.2204], ["Si", 0.8764, 0.6264, 0.2204], ["Si", 0.9986, 0.2486, 0.1755], ["Ge", 0.2514, 0.0014, 0.1755], ["Si", 0.9986, 0.7486, 0.1755], ["Ge", 0.2514, 0.5014, 0.1755], ["Si", 0.4986, 0.2486, 0.1755], ["Ge", 0.7514, 0.0014, 0.1755], ["Si", 0.4986, 0.7486, 0.1755], ["Ge", 0.7514, 0.5014, 0.1755], ["Si", 0.1236, 0.1264, 0.1317], ["Si", 0.3764, 0.3736, 0.1317], ["Si", 0.1236, 0.6264, 0.1317], ["Si", 0.3764, 0.8736, 0.1317], ["Si", 0.6236, 0.1264, 0.1317], ["Si", 0.8764, 0.3736, 0.1317], ["Si", 0.6236, 0.6264, 0.1317], ["Si", 0.8764, 0.8736, 0.1317], ["Si", 0.9987, 0.9991, 0.0873], ["Si", 0.2552, 0.2493, 0.0888], ["Si", 0.9954, 0.5027, 0.0891], ["Si", 0.2495, 0.7567, 0.0871], ["Si", 0.4964, 0.001, 0.0876], ["Si", 0.7513, 0.2503, 0.0879], ["Si", 0.4994, 0.4983, 0.0882], ["Si", 0.7534, 0.7498, 0.0884], ["Ge", 0.1216, 0.3727, 0.0482], ["Si", 0.3788, 0.131, 0.0417], ["Ge", 0.1218, 0.8798, 0.0386], ["Si", 0.386, 0.6374, 0.0465], ["Ge", 0.6229, 0.3707, 0.042], ["Si", 0.8774, 0.1274, 0.0441], ["Ge", 0.622, 0.8699, 0.0452], ["Si", 0.8778, 0.629, 0.0428], ["Si", 0.0033, 0.2515, 0.0024], ["Ge", 0.2214, 0.0465, 0.9948], ["Si", 0.021, 0.7253, 0.9973], ["Ge", 0.2428, 0.5184, 0.0095], ["Si", 0.5312, 0.2193, 0.9968], ["Ge", 0.7403, 0.0051, 0.0002], ["Si", 0.5138, 0.7423, 0.9976], ["Ge", 0.724, 0.5282, 0.9992], ["O", 0.0334, 0.2983, 0.5405], ["O", 0.5035, 0.0362, 0.8782], ["O", 0.0564, 0.5019, 0.4849], ["O", 0.068, 0.4446, 0.7266], ["O", 0.581, 0.584, 0.822], ["O", 0.6446, 0.5897, 0.5863], ["O", 0.5503, 0.5384, 0.6805], ["Mg", 0.3957, 0.7877, 0.5924], ["O", 0.7388, 0.3622, 0.5553], ["O", 0.6112, 0.7377, 0.7157], ["Mg", 0.9341, 0.8439, 0.7812], ["O", 0.9281, 0.3393, 0.9716], ["O", 0.7169, 0.4862, 0.7623], ["O", 0.5859, 0.9347, 0.795], ["Hf", 0.099, 0.1317, 0.7818], ["Hf", 0.9636, 0.6494, 0.6051], ["Hf", 0.4738, 0.1645, 0.7419], ["O", 0.2288, 0.6247, 0.8716], ["Mg", 0.0186, 0.3901, 0.7835], ["Mg", 0.9094, 0.4379, 0.5409], ["Mg", 0.2603, 0.4436, 0.7512], ["O", 0.7667, 0.4622, 0.8638], ["O", 0.97, 0.2403, 0.8936], ["O", 0.5484, 0.4891, 0.4902], ["Mg", 0.3948, 0.9326, 0.9194], ["Hf", 0.4194, 0.9379, 0.8272], ["O", 0.2347, 0.2147, 0.4834], ["Mg", 0.6097, 0.911, 0.5186], ["Mg", 0.631, 0.1653, 0.6427], ["Hf", 0.778, 0.5852, 0.8168], ["O", 0.9538, 0.2322, 0.8043], ["O", 0.2908, 0.9064, 0.6218], ["O", 0.9547, 0.5455, 0.8067], ["O", 0.1035, 0.1629, 0.9779], ["O", 0.2518, 0.3055, 0.8927], ["O", 0.2876, 0.8912, 0.8709], ["O", 0.7653, 0.9597, 0.5428], ["O", 0.6134, 0.643, 0.9787], ["Hf", 0.3982, 0.3851, 0.9127], ["Mg", 0.3626, 0.097, 0.5103], ["O", 0.7036, 0.7453, 0.4894], ["O", 0.8434, 0.9319, 0.723], ["Mg", 0.7234, 0.5908, 0.7038], ["O", 0.7722, 0.7646, 0.7878], ["O", 0.3687, 0.3796, 0.4511], ["O", 0.5331, 0.7864, 0.5533], ["O", 0.1271, 0.5495, 0.5676], ["Mg", 0.5706, 0.1773, 0.8401], ["O", 0.6259, 0.1141, 0.9777], ["O", 0.2897, 0.4713, 0.9575], ["Hf", 0.3846, 0.2459, 0.5968], ["O", 0.1664, 0.1157, 0.8467], ["O", 0.7506, 0.485, 0.9458], ["Mg", 0.9619, 0.4241, 0.6682], ["O", 0.0105, 0.5156, 0.901], ["O", 0.6126, 0.2575, 0.7816], ["Mg", 0.6464, 0.7601, 0.6051], ["O", 0.7303, 0.2057, 0.4849], ["O", 0.4747, 0.5455, 0.8975], ["O", 0.8239, 0.787, 0.6019], ["O", 0.7657, 0.7083, 0.8755], ["O", 0.0612, 0.7728, 0.7379], ["O", 0.7906, 0.0965, 0.6395], ["Mg", 0.0729, 0.6108, 0.7083], ["O", 0.2079, 0.9483, 0.7883], ["O", 0.2156, 0.1565, 0.6121], ["O", 0.468, 0.3258, 0.8498], ["O", 0.3649, 0.8749, 0.4471], ["O", 0.8726, 0.8696, 0.4548], ["Mg", 0.6656, 0.0499, 0.9085], ["O", 0.5131, 0.8193, 0.6428], ["Mg", 0.0455, 0.2226, 0.5957], ["Hf", 0.5171, 0.4273, 0.7981], ["Hf", 0.929, 0.1032, 0.6833], ["O", 0.8747, 0.3745, 0.4549], ["O", 0.8916, 0.4771, 0.6068], ["Hf", 0.6716, 0.8863, 0.7416], ["O", 0.2155, 0.719, 0.4859], ["O", 0.0112, 0.2524, 0.6549], ["O", 0.4477, 0.8222, 0.9626], ["Hf", 0.7035, 0.4401, 0.6104], ["Mg", 0.1649, 0.5602, 0.9251], ["O", 0.306, 0.3621, 0.6534], ["Mg", 0.1383, 0.1698, 0.9105], ["Mg", 0.8574, 0.9702, 0.6009], ["O", 0.7765, 0.9566, 0.8642], ["O", 0.2837, 0.6255, 0.7208], ["O", 0.2982, 0.3888, 0.5687], ["O", 0.0937, 0.5602, 0.6482], ["Mg", 0.5946, 0.631, 0.5259], ["O", 0.9795, 0.0006, 0.8071], ["O", 0.7276, 0.1856, 0.8716], ["O", 0.3587, 0.6395, 0.6264], ["O", 0.2642, 0.0377, 0.9413], ["Mg", 0.2935, 0.2462, 0.835], ["Mg", 0.8488, 0.1015, 0.5202], ["Hf", 0.8802, 0.8451, 0.9012], ["O", 0.4842, 0.2834, 0.9536], ["O", 0.7725, 0.9479, 0.9479], ["Mg", 0.8364, 0.7928, 0.5349], ["Hf", 0.1391, 0.9602, 0.5906], ["Hf", 0.3985, 0.648, 0.8481], ["O", 0.5504, 0.3293, 0.6198], ["O", 0.5092, 0.0179, 0.4839], ["Hf", 0.8903, 0.123, 0.8537], ["O", 0.9837, 0.0617, 0.4799], ["O", 0.9991, 0.9952, 0.8944], ["Hf", 0.2424, 0.5067, 0.6158], ["Hf", 0.7253, 0.3199, 0.731], ["O", 0.1294, 0.6258, 0.9843], ["O", 0.7736, 0.4203, 0.6776], ["O", 0.0713, 0.7942, 0.576], ["O", 0.4836, 0.0924, 0.621], ["Mg", 0.1937, 0.2102, 0.6749], ["Mg", 0.0572, 0.6153, 0.8512], ["Mg", 0.6042, 0.3073, 0.5184], ["O", 0.3578, 0.5105, 0.803], ["O", 0.5044, 0.7974, 0.8625], ["O", 0.9887, 0.0682, 0.5688], ["O", 0.5914, 0.2485, 0.6969], ["Mg", 0.4724, 0.381, 0.6789], ["O", 0.2248, 0.0152, 0.5381], ["O", 0.3614, 0.7682, 0.7975], ["O", 0.003, 0.9551, 0.6474], ["O", 0.1877, 0.2974, 0.7853], ["O", 0.559, 0.0123, 0.7113], ["O", 0.0051, 0.7868, 0.8503], ["O", 0.4103, 0.1174, 0.8006], ["O", 0.4225, 0.3543, 0.7423], ["Hf", 0.2444, 0.7968, 0.7509], ["O", 0.3445, 0.1243, 0.6988], ["Hf", 0.4448, 0.6834, 0.6844], ["Mg", 0.1024, 0.1358, 0.5159], ["Hf", 0.1241, 0.9341, 0.8508], ["Mg", 0.6692, 0.8298, 0.8394], ["Mg", 0.9461, 0.8267, 0.6879], ["Mg", 0.0873, 0.6616, 0.5212], ["Mg", 0.6536, 0.581, 0.9036], ["Hf", 0.4145, 0.9789, 0.6634], ["O", 0.8969, 0.6585, 0.6761], ["O", 0.9645, 0.7688, 0.9524], ["O", 0.0906, 0.1116, 0.7188], ["O", 0.9118, 0.6329, 0.5402], ["O", 0.8463, 0.1988, 0.7282], ["O", 0.4613, 0.2159, 0.5409], ["Hf", 0.8845, 0.3964, 0.9098], ["O", 0.3585, 0.8508, 0.7084], ["Mg", 0.1686, 0.4066, 0.5254]]}, "definitions": "The barrier for holes is the channel's valence edge less the insulator's, and that for electrons is the insulator's conduction edge less the channel's. By our own rule, the glass's valence edge passes over one filled level for every 20 anions, which in oxides usually puts it 0.2 to 0.7 eV under the highest, and with nitrogen can put it further. Its conduction edge passes over up to as many empty levels that are spread over fewer than ten atoms.", "run_times": ["r²SCAN and HSE06 on the channel's crystal in our DFT code (8 atoms): 120 s on 16 vCPUs (Intel Xeon).", "melt, quench and vibrations of the glass with PET-MAD, 6 runs (113 atoms): 3,678 to 3,972 s each on 4 vCPUs (AMD EPYC).", "r²SCAN relaxation of the glass in our DFT code, 6 runs (113 atoms): 161 to 482 s each on 16 vCPUs (AMD EPYC, Intel Xeon).", "levels of the glass in our DFT code, once with HSE06 and twice with dielectric-dependent PBE0, 6 runs (113 atoms): 420 to 601 s each on 16 vCPUs (AMD EPYC).", "melt and quench of the insulator on the channel with PET-MAD, 10 runs (236 atoms): 1,107 to 2,541 s each on 16 vCPUs (AMD EPYC).", "r²SCAN relaxation of the stack in our DFT code, 10 runs (236 atoms): 178 to 485 s each on 16 vCPUs (AMD EPYC, Intel Xeon)."]}